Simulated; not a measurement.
{"material": "amorphous SiO₂/largely crystalline HfO₂ with an oxide layer of Sn", "family": "dipole layers between amorphous silica and largely crystalline hafnia", "design": {"dopant": "Sn", "codopant": null, "share": 50}, "added_cations_1e14_per_cm2": {"Sn": 7.26}, "method": "Learned potentials made this structure. NEP89 quenched the two films, and PET-MAD relaxed them, and then, with every mass set to 25 u, melted the middle of the stack at 5000 K, held it at 3200 K for 4.5 ps, cooled it to 1400 K in 9 ps and then to 100 K, and relaxed it. r²SCAN at 500 eV (PAW, Γ point, dipole correction) then relaxed it for up to 12 steps, towards 0.12 eV/Å. Atoms tagged 0 stayed where the potentials put them, and those tagged 2 moved as one body. The undoped stacks' and crystalline oxides' values were calculated beforehand in the DFT code, with the same PAW files. A threshold shift is the vacuum step of a blank, which is the same stack with a layer of HfO₂, less this stack's.", "check_against_measurements": "This method missed its check: for six elements, differences between mean shifts were 0.32 V off, where 0.25 was allowed and predicting no change gives 0.44. That supports a large change's direction, and not its size. The other quantities are unchecked. No measured shift was compared for Sn.", "limits": "There is no silicon channel, gate metal or fixed charge, and the layer was put at the interface by hand. The potentials have no explicit long-range electrostatics. PET-MAD's energies favour large dipoles more than r²SCAN's do, so it probably exaggerates differences between layers. The slab's free faces can set its gap. The melt's height is fixed by an assumed volume for each oxide, which the added thickness mostly repeats.", "note": "This is one small glass. Its step scatters from glass to glass by 0.6 to 1.2 V, depending on the layer, so only the mean of many is a prediction. A state's shares are as the DFT code divides it among the atoms, and another division would give other shares.", "zero_of_the_shifts": "The blank only adds HfO₂ to HfO₂, which should shift nothing, yet its vacuum step lies 0.26 ± 0.05 V from that of the stack with no layer, for an unknown cause. So the zero of these shifts is unsure by about that much, and those from the blank were mostly more negative than the measured ones. This layer's mean shift is negative from the blank and positive from the stack with no layer, so the calculation doesn't show which way it moves a threshold.", "threshold_shift_of_all_cells_V": {"mean": -0.005, "standard_error": 0.066, "cells": 121, "mean_from_the_stack_with_no_layer": 0.246}, "r2SCAN": {"vacuum_step_hafnia_less_silica_eV": -2.298, "slab_gap_eV": 2.801, "highest_filled_state_shares": {"O": 0.97, "Si": 0.01, "Hf": 0.0, "Sn": 0.01}, "lowest_empty_state_shares": {"O": 0.61, "Si": 0.01, "Hf": 0.06, "Sn": 0.32}, "threshold_shift_V": 0.714, "largest_force_left_eV_per_angstrom": 0.111, "dopants": {"Sn": {"effective_coordination_number": 4.87, "oxygen_bond_angstrom": 2.024, "share_of_its_oxygens_on_Si": 0.37, "share_of_its_oxygens_on_Hf": 0.44}}, "Si_O_Si_bridges": 41, "oxygens_on_one_Si": 14, "O_O_bonds": 0}, "structure_from_the_learned_potentials": {"cell_angstrom": [10.5, 10.5, 29.0], "elements": "O O Si O O O O Si O O O Si O O O Si O Si Si O O O O O O O Si O Si Si O O O Si O O Si O Si O Si O O O O Si O O Si O Si O O O O Si O O Si O O Si Si O O Si Si O Si Si O O O Hf O Hf O Hf Hf Hf Hf Hf O O O O O Hf O O O O O O O Hf O Hf O Hf O Hf O O Hf O Hf O Hf O O O Hf O O O O Hf O O O O O Hf O Hf Hf O O O Hf O Hf O O O O Hf O Hf O O O O Sn O O O O Sn Sn O O O O Sn O Sn O O Sn O O Sn Sn O O O", "tags": "011101100111100111110100110110010101000001100110000011000111101100001101111222121222221211121211222122211122121111222122121211211211111122222121111111111111111111111111", "positions_angstrom": [[8.967, 6.445, 8.076], [9.008, 8.267, 14.469], [1.287, 3.797, 11.711], [4.85, 7.05, 9.44], [9.405, 0.626, 7.962], [8.418, 1.847, 12.218], [9.11, 5.036, 10.162], [9.169, 3.607, 6.207], [5.308, 5.463, 5.248], [5.753, 4.812, 15.932], [7.928, 7.423, 10.242], [8.302, 6.096, 11.099], [3.61, 7.598, 11.641], [7.286, 8.563, 7.84], [1.901, 3.538, 7.489], [0.644, 9.838, 11.795], [7.52, 9.948, 12.762], [2.049, 4.332, 8.887], [9.631, 10.318, 9.358], [3.021, 9.226, 9.537], [4.008, 9.13, 7.329], [3.639, 4.721, 9.073], [6.119, 5.39, 7.681], [0.86, 5.498, 8.749], [5.245, 9.451, 10.661], [8.322, 0.003, 10.27], [3.455, 10.267, 8.324], [4.677, 1.57, 14.189], [4.174, 8.28, 10.289], [6.698, 5.622, 6.129], [3.082, 10.198, 5.167], [0.368, 0.157, 10.385], [2.336, 0.606, 7.5], [8.76, 9.721, 13.815], [7.866, 4.524, 5.782], [2.081, 10.016, 12.514], [9.377, 0.523, 6.335], [7.292, 7.122, 5.773], [1.704, 3.716, 5.886], [3.676, 7.601, 5.033], [1.979, 0.696, 5.905], [0.544, 8.257, 11.418], [9.2, 6.351, 12.42], [3.804, 6.419, 7.213], [4.608, 0.813, 8.847], [6.751, 6.054, 15.642], [3.717, 1.214, 11.226], [8.884, 2.026, 5.883], [8.414, 7.812, 8.75], [9.402, 3.874, 7.792], [4.685, 5.792, 8.404], [0.396, 0.261, 5.758], [1.627, 3.412, 10.17], [1.838, 5.274, 11.965], [2.661, 4.949, 5.323], [9.754, 5.168, 8.697], [0.123, 4.007, 5.525], [3.905, 9.973, 17.019], [7.627, 0.596, 11.596], [6.867, 5.455, 11.511], [5.297, 4.106, 13.206], [7.172, 8.71, 6.206], [9.092, 3.029, 13.032], [10.049, 10.195, 12.94], [8.358, 9.813, 5.837], [4.127, 9.036, 5.712], [3.829, 6.07, 5.63], [2.122, 2.226, 5.33], [6.614, 4.982, 13.034], [4.954, 0.566, 10.452], [5.762, 9.239, 5.54], [9.709, 8.779, 8.87], [1.454, 10.062, 18.051], [7.186, 3.151, 18.739], [1.603, 7.421, 17.338], [3.809, 9.418, 22.432], [0.307, 5.537, 23.912], [2.056, 1.581, 23.536], [9.523, 6.379, 14.357], [7.304, 4.174, 22.442], [5.43, 6.112, 19.877], [2.057, 6.834, 23.54], [9.047, 5.584, 21.96], [7.309, 7.982, 23.967], [9.045, 0.333, 21.949], [0.307, 7.98, 23.963], [1.98, 4.457, 18.248], [0.306, 4.171, 22.438], [6.582, 7.352, 16.621], [7.386, 1.588, 20.036], [7.377, 9.564, 20.281], [5.56, 8.304, 22.151], [0.954, 2.336, 16.81], [2.056, 5.583, 21.957], [9.084, 9.632, 18.141], [0.196, 8.365, 18.478], [7.304, 2.729, 23.965], [7.306, 9.42, 22.432], [9.053, 3.058, 22.148], [9.032, 5.75, 19.777], [9.056, 8.304, 22.148], [0.306, 9.419, 22.434], [7.301, 0.287, 23.906], [0.3, 4.37, 20.296], [7.379, 8.264, 18.215], [0.265, 9.562, 20.277], [9.052, 1.583, 23.534], [5.555, 3.057, 22.151], [1.919, 0.358, 19.885], [5.558, 5.586, 21.959], [5.404, 8.156, 18.88], [7.296, 6.884, 19.804], [0.23, 3.085, 18.55], [2.553, 1.89, 18.816], [3.808, 0.284, 23.905], [2.058, 3.054, 22.146], [0.307, 2.727, 23.958], [9.025, 0.436, 19.793], [5.554, 0.334, 21.947], [3.807, 7.978, 23.963], [7.367, 4.438, 20.367], [2.057, 8.304, 22.148], [9.132, 7.11, 18.156], [5.558, 6.833, 23.545], [6.624, 10.252, 17.837], [3.91, 3.432, 18.502], [5.554, 1.58, 23.535], [2.846, 4.282, 15.017], [3.735, 4.496, 20.346], [0.298, 0.286, 23.905], [5.704, 0.2, 19.703], [6.822, 2.535, 16.807], [1.955, 5.662, 19.871], [0.399, 5.002, 15.44], [1.927, 2.79, 12.855], [5.219, 2.088, 19.159], [7.303, 5.537, 23.922], [9.055, 6.834, 23.544], [3.803, 2.726, 23.965], [3.807, 4.17, 22.439], [2.054, 0.331, 21.952], [5.586, 4.674, 18.514], [3.806, 5.536, 23.914], [0.385, 6.926, 19.924], [3.746, 8.105, 17.65], [3.783, 10.012, 20.221], [9.826, 2.571, 14.388], [8.523, 0.206, 15.076], [3.859, 6.835, 16.138], [1.861, 7.171, 12.319], [1.137, 3.08, 14.918], [3.479, 6.849, 19.313], [9.01, 1.764, 18.116], [3.897, 2.551, 16.687], [0.227, 1.642, 19.972], [4.755, 3.389, 14.994], [6.627, 6.312, 14.005], [7.839, 0.882, 16.7], [2.034, 1.17, 14.865], [1.21, 7.094, 14.204], [3.119, 1.115, 13.08], [8.336, 5.714, 15.76], [9.036, 4.25, 18.418], [2.086, 6.067, 15.772], [2.561, 0.927, 16.799], [10.221, 3.701, 12.079], [6.272, 1.259, 11.04], [7.983, 4.138, 13.459]]}, "structure_after_r2SCAN": {"cell_angstrom": [10.5, 10.5, 29.0], "elements": "O O Si O O O O Si O O O Si O O O Si O Si Si O O O O O O O Si O Si Si O O O Si O O Si O Si O Si O O O O Si O O Si O Si O O O O Si O O Si O O Si Si O O Si Si O Si Si O O O Hf O Hf O Hf Hf Hf Hf Hf O O O O O Hf O O O O O O O Hf O Hf O Hf O Hf O O Hf O Hf O Hf O O O Hf O O O O Hf O O O O O Hf O Hf Hf O O O Hf O Hf O O O O Hf O Hf O O O O Sn O O O O Sn Sn O O O O Sn O Sn O O Sn O O Sn Sn O O O", "tags": "011101100111100111110100110110010101000001100110000011000111101100001101111222121222221211121211222122211122121111222122121211211211111122222121111111111111111111111111", "positions_angstrom": [[8.967, 6.445, 8.076], [8.976, 8.32, 14.371], [1.325, 3.867, 11.705], [4.85, 7.056, 9.439], [9.405, 0.626, 7.962], [8.552, 1.934, 11.982], [9.069, 5.013, 10.146], [9.169, 3.607, 6.207], [5.308, 5.463, 5.248], [5.689, 4.892, 15.915], [7.848, 7.397, 10.204], [8.184, 6.051, 11.036], [3.679, 7.668, 11.677], [7.286, 8.563, 7.84], [1.901, 3.538, 7.489], [0.64, 9.852, 11.776], [7.508, 10.115, 12.753], [2.047, 4.336, 8.88], [9.633, 10.308, 9.341], [3.041, 9.233, 9.552], [4.008, 9.13, 7.329], [3.63, 4.732, 9.082], [6.119, 5.39, 7.681], [0.86, 5.498, 8.749], [5.29, 9.481, 10.649], [8.311, -0.043, 10.242], [3.455, 10.267, 8.324], [4.622, 1.483, 14.268], [4.221, 8.305, 10.284], [6.698, 5.622, 6.129], [3.082, 10.198, 5.167], [0.368, 0.156, 10.367], [2.336, 0.606, 7.5], [8.75, 9.796, 13.768], [7.866, 4.524, 5.782], [2.081, 10.022, 12.496], [9.377, 0.523, 6.335], [7.292, 7.122, 5.773], [1.704, 3.716, 5.886], [3.676, 7.601, 5.033], [1.979, 0.696, 5.905], [0.529, 8.258, 11.439], [9.044, 6.371, 12.365], [3.804, 6.419, 7.213], [4.608, 0.813, 8.847], [6.648, 6.115, 15.487], [3.751, 1.227, 11.245], [8.884, 2.026, 5.883], [8.414, 7.812, 8.75], [9.402, 3.874, 7.792], [4.685, 5.792, 8.404], [0.396, 0.261, 5.758], [1.605, 3.428, 10.17], [1.944, 5.327, 11.915], [2.661, 4.949, 5.323], [9.754, 5.168, 8.697], [0.123, 4.007, 5.525], [3.655, 10.016, 17.174], [7.657, 0.681, 11.516], [6.761, 5.355, 11.422], [5.247, 3.968, 13.249], [7.172, 8.71, 6.206], [9.091, 3.085, 12.941], [10.054, 10.253, 12.918], [8.358, 9.813, 5.837], [4.127, 9.036, 5.712], [3.829, 6.07, 5.63], [2.122, 2.226, 5.33], [6.507, 4.901, 12.957], [4.978, 0.591, 10.439], [5.762, 9.239, 5.54], [9.718, 8.759, 8.89], [1.126, 10.036, 17.94], [6.817, 3.13, 18.623], [1.34, 7.37, 17.3], [3.442, 9.389, 22.326], [-0.06, 5.508, 23.805], [1.689, 1.552, 23.429], [9.494, 6.435, 14.243], [6.937, 4.145, 22.336], [5.094, 6.081, 19.775], [1.69, 6.804, 23.434], [8.68, 5.555, 21.854], [6.942, 7.953, 23.86], [8.678, 0.304, 21.842], [-0.06, 7.95, 23.856], [1.645, 4.45, 18.143], [-0.06, 4.142, 22.331], [6.46, 7.447, 16.415], [7.039, 1.58, 19.928], [7.006, 9.548, 20.173], [5.193, 8.274, 22.045], [0.71, 2.307, 16.728], [1.689, 5.554, 21.85], [8.768, 9.592, 18.057], [-0.128, 8.328, 18.384], [6.937, 2.7, 23.858], [6.939, 9.391, 22.326], [8.686, 3.028, 22.042], [8.694, 5.716, 19.668], [8.689, 8.274, 22.042], [-0.061, 9.39, 22.327], [6.934, 0.258, 23.8], [-0.052, 4.329, 20.175], [7.078, 8.234, 18.106], [-0.089, 9.528, 20.173], [8.685, 1.554, 23.428], [5.188, 3.028, 22.044], [1.56, 0.32, 19.787], [5.191, 5.557, 21.852], [5.104, 8.062, 18.743], [6.968, 6.836, 19.698], [-0.125, 3.055, 18.416], [2.215, 1.879, 18.804], [3.441, 0.255, 23.799], [1.691, 3.025, 22.039], [-0.06, 2.698, 23.851], [8.65, 0.405, 19.673], [5.187, 0.305, 21.84], [3.44, 7.949, 23.856], [6.999, 4.381, 20.24], [1.69, 8.275, 22.042], [8.822, 7.069, 18.073], [5.191, 6.804, 23.438], [6.323, 10.248, 17.731], [3.538, 3.407, 18.441], [5.188, 1.551, 23.429], [2.799, 4.255, 15.03], [3.369, 4.47, 20.257], [-0.068, 0.257, 23.798], [5.335, 0.176, 19.576], [6.409, 2.495, 16.554], [1.603, 5.645, 19.772], [0.305, 4.998, 15.312], [1.928, 2.81, 12.826], [4.892, 2.063, 19.057], [6.936, 5.508, 23.816], [8.688, 6.805, 23.438], [3.436, 2.697, 23.858], [3.44, 4.141, 22.332], [1.687, 0.302, 21.846], [5.209, 4.642, 18.409], [3.44, 5.507, 23.808], [0.038, 6.901, 19.847], [3.379, 8.119, 17.663], [3.424, 9.952, 20.13], [9.765, 2.548, 14.296], [8.527, 0.23, 15.089], [3.676, 6.888, 16.164], [1.92, 7.223, 12.285], [1.065, 3.081, 14.84], [3.136, 6.879, 19.344], [8.592, 1.757, 17.961], [3.631, 2.502, 16.664], [-0.153, 1.599, 19.81], [4.805, 3.299, 15.103], [6.444, 6.278, 13.858], [7.478, 0.852, 16.531], [1.912, 1.146, 14.806], [1.212, 7.116, 14.144], [3.106, 1.128, 13.073], [8.242, 5.808, 15.589], [8.675, 4.226, 18.299], [1.993, 6.019, 15.7], [2.293, 0.902, 16.751], [10.272, 3.89, 12.16], [6.294, 1.333, 10.98], [7.9, 4.096, 13.375]]}, "run_times": ["melt and quench of 2 cells with the learned potential PET-MAD, 64 runs (168 atoms): 2,210 to 6,397 s each on 4 vCPUs (AMD EPYC, Intel Xeon).", "r²SCAN relaxation, 126 runs (168 atoms): 108 to 1,826 s each on 16 vCPUs (AMD EPYC, Intel Xeon).", "HSE06 single point, 4 runs (168 atoms): 455 to 894 s each on 16 vCPUs (AMD EPYC, Intel Xeon)."]}